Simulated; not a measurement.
{"formula": "C10H8AgN2O10V4", "space_group": "P-1", "property": "plasma frequency and Fermi velocity", "method": {"name": "r²SCAN+rVV10", "program": "The DFT code and BoltzTraP2 26.3.1", "known_error": "In our tests on 28 metals, its plasma frequencies missed the measured ones by 13% in the median and were mostly too high, most of all in the magnets Fe and FeSn, at 1.7 and 2.6 times the measured."}, "notes": ["BoltzTraP2 interpolated the bands from 392 irreducible k-points. The sums over the Fermi surface are at 300 K, without spin–orbit coupling. The plasma frequency is Drude's, unscreened. All electrons are taken to have one mean free path λ, which isn't calculated. Correlations that make electrons heavier are left out.", "These are the figures of the magnetic order that is given, and can change much with that order.", "The remaining notes are on the crystal's structure and ground state.", "Without a U, r²SCAN+rVV10 can turn an insulating salt or complex with moments into a metal.", "r²SCAN+rVV10 can give a metal moments that are too large, or that the real one lacks, and can choose the wrong order."], "caution": "Some of these results are doubtful; see the notes after them.", "structure": {"cell": {"a": 3.537, "b": 10.353, "c": 20.99, "alpha": 89.56, "beta": 89.28, "gamma": 83.95}, "sites": [["Ag", "2i", 0.0264, 0.0781, 0.2468], ["V", "2i", 0.2376, 0.5197, 0.0593], ["V", "2i", 0.2479, 0.4893, 0.5603], ["V", "2i", 0.2777, 0.4402, 0.2159], ["V", "2i", 0.2825, 0.3803, 0.7051], ["C", "2i", 0.1921, 0.9342, 0.3695], ["C", "2i", 0.2497, 0.0614, 0.863], ["C", "2i", 0.2152, 0.8459, 0.889], ["C", "2i", 0.3358, 0.1463, 0.3742], ["C", "2i", 0.3032, 0.9109, 0.4316], ["C", "2i", 0.3777, 0.087, 0.9228], ["C", "2i", 0.343, 0.8645, 0.9498], ["C", "2i", 0.4457, 0.1305, 0.4368], ["C", "2i", 0.4303, 0.9875, 0.968], ["C", "2i", 0.4363, 0.0104, 0.467], ["O", "2i", 0.1867, 0.6664, 0.0819], ["O", "2i", 0.2057, 0.619, 0.6004], ["O", "2i", 0.2369, 0.5568, 0.2915], ["O", "2i", 0.2394, 0.5436, 0.4671], ["O", "2i", 0.2426, 0.4972, 0.7807], ["O", "2i", 0.2452, 0.5254, 0.9632], ["O", "2i", 0.2747, 0.4257, 0.1307], ["O", "2i", 0.2871, 0.3643, 0.6196], ["O", "2i", 0.3262, 0.2934, 0.2411], ["O", "2i", 0.3233, 0.2352, 0.7312], ["N", "2i", 0.1709, 0.9425, 0.8459], ["N", "2i", 0.2101, 0.0499, 0.3409], ["H", "2i", 0.0838, 0.8595, 0.3414], ["H", "2i", 0.2105, 0.1373, 0.8271], ["H", "2i", 0.1446, 0.7515, 0.8741], ["H", "2i", 0.3492, 0.2378, 0.3496], ["H", "2i", 0.2829, 0.8146, 0.4509], ["H", "2i", 0.4371, 0.185, 0.9324], ["H", "2i", 0.3672, 0.7825, 0.9823], ["H", "2i", 0.546, 0.2128, 0.4602]], "relaxed_in": "r²SCAN+rVV10", "starting_structure": "a measured one from the Crystallography Open Database"}, "values": {"plasma_frequency_eV": 0.62, "rms_fermi_velocity_1e5_m_per_s": 1.59, "resistivity_times_mean_free_path_1e-16_ohm_m2": 208, "lowest_plasma_frequency_eV": 0.01, "highest_plasma_frequency_eV": 1.06, "resistivity_times_mean_free_path_along_best_axis_1e-16_ohm_m2": 70.2, "resistivity_times_mean_free_path_along_worst_axis_1e-16_ohm_m2": null, "spin_polarisation_of_current_percent": 100}, "ground_state": {"method": "r²SCAN+rVV10", "program": "dft", "energy_above_hull_meV_per_atom": 188, "magnetic_order": "ferromagnetic", "kind_of_order_is_decided_in_this_method": false}, "notes_on_the_results": {"notes": ["The plasma frequency is 1.06 eV along a, 0.12 along c and 0.01 normal to the ac plane, with a root mean square of 0.62.", "The resistivity times λ is 70.2 × 10⁻¹⁶ Ω m² along a, 5500 along c and over 100000 normal to the ac plane, with a harmonic mean of 208. A product of over 999 isn't given as a value, since it is only rough, and the k-mesh's noise can make it far too low.", "The mean plasma frequency is 0.62 eV for the majority spin and 0.00 eV for the minority spin, which add in squares. In these sums the two spins have 0.06 and 0.00 states per eV and atom. With one relaxation time, the current's spin polarisation is 100%, in favour of the majority spin.", "A plasma frequency under 0.2 eV may be mostly the k-mesh's noise.", "Its free electrons move almost only along one direction. Such a metal often opens a gap by a Peierls distortion, which needs a larger cell or less symmetry than the relaxation allows.", "The remaining notes are on the crystal's structure and ground state.", "The magnetic order is undecided, since the lowest states are too close to rank with confidence.", "The ground state's Fermi level lies about 0.4 eV above a gap of about 0.4 eV, with 2 electrons between them for every 70 atoms, and about 0.3 eV below a gap of about 0.3 eV, with 2 holes between them for every 70 atoms."]}, "run_times": {"this_property": ["r²SCAN+rVV10 single point with band energies, 5 runs (70 atoms, 144 k-points, spin-polarised): from 2.6 min (bands at 54 k-points) to 7.9 min (bands at 320 k-points) on 16 vCPUs (AMD EPYC), summing to 27 min.", "BoltzTraP2, band interpolation and Boltzmann transport, 3 runs (70 atoms, 4 bands): from 4 s (54 irreducible k-points) to 7 s (392 irreducible k-points) on 4 vCPUs (AMD EPYC), summing to 18 s.", "Together these used 7.3 vCPU-hours."]}}